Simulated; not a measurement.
{"formula": "KFeO2", "space_group": "Pbca", "property": "relaxed structure and ground state", "method": {"name": "rVV10", "program": "VASP 6.6.1", "in_general": "The crystal is relaxed with density functional theory in VASP, a plane-wave PAW code, using rVV10, a nonlocal van der Waals functional, with spin. DFT starts from a learned potential's guess (PET-MAD or PET-OMat) where that lies near the starting structure, and from the starting structure too where the guess goes far. A few collinear magnetic orders are tried wherever a moment survives, and the relaxation keeps the starting symmetry unless such an order lowers it. All this is at 0 K, for perfectly ordered crystals, without zero-point energy, spin–orbit coupling or a Hubbard U. VASP gives the energies, forces and stresses, and our own optimiser moves the atoms and the cell, with the stress corrected for the finite cutoff.", "caveats": ["This functional's exchange is a GGA's, which makes a magnetic insulator's gap far too narrow, or closes it. In our test rev-vdW-DF2 gave NiCl₂ 1.0 eV, where HSE06 gave 4.2."]}, "notes": ["This functional's exchange is a GGA's, which makes a magnetic insulator's gap far too narrow, or closes it. In our test rev-vdW-DF2 gave NiCl₂ 1.0 eV, where HSE06 gave 4.2."], "structure": {"cell": {"a": 5.568, "b": 11.191, "c": 15.934}, "sites": [["K", "8c", 0.2025, 0.2341, 0.1831], ["K", "8c", 0.242, 0.0164, 0.5604], ["Fe", "8c", 0.2182, 0.2363, 0.4347], ["Fe", "8c", 0.2658, 0.5091, 0.8102], ["O", "8c", 0.0572, 0.5222, 0.2131], ["O", "8c", 0.0709, 0.6964, 0.0129], ["O", "8c", 0.1429, 0.5929, 0.3977], ["O", "8c", 0.1694, 0.167, 0.8411]], "relaxed_in": "rVV10", "starting_structure": "a measured one from the Crystallography Open Database", "before_relaxation": {"space_group": "Pbca", "cell": {"a": 5.577, "b": 11.227, "c": 15.89}, "sites": [["K", "8c", 0.184, 0.238, 0.18], ["K", "8c", 0.242, 0.008, 0.572], ["Fe", "8c", 0.215, 0.237, 0.435], ["Fe", "8c", 0.243, 0.506, 0.817], ["O", "8c", 0.068, 0.519, 0.216], ["O", "8c", 0.091, 0.711, 0.017], ["O", "8c", 0.157, 0.584, 0.404], ["O", "8c", 0.218, 0.169, 0.839]]}}, "values": {"volume_Å3_per_atom": 15.51, "density_g_per_cm3": 3.4, "formation_energy_eV_per_atom": -1.69, "band_gap_eV": 1.57, "least_direct_gap_eV": 1.57, "magnetic_order": "antiferromagnetic", "net_spin_moment_μB_per_formula_unit": 0.0, "largest_atomic_spin_moment_μB": 3.16}, "measured": ["Measured at an unlisted temperature: a = 5.577 Å, b = 11.227 Å and c = 15.890 Å (Tomkowicz and Szytuła, Journal of Physics and Chemistry of Solids 38, 1117, 1977; COD 1530885). The relaxed volume is 0.2% smaller. In the measured cell, the relaxed fractional coordinates put every atom within 0.28 Å of its measured place. One K atom's nearest neighbours in the measured crystal include O at 2.82 Å, and in the relaxed one those two lie 3.19 Å apart, while another O has come from 3.17 to 2.85 Å."], "notes_on_the_results": {"notes": ["Relaxed KFeO₂: space group Pbca, 64 atoms in the primitive cell, 15.51 Å³ per atom, 3.40 g/cm³", "Neighbours: K1 has 8 O at 2.76 to 3.36 Å and 1 Fe at 3.28 Å [1 more O at 3.56 Å]. K2 has 6 O (5 at 2.63 to 2.91 and 1 at 3.31 Å) and 1 Fe at 3.18 Å [1 more O at 3.46 Å]. Fe1 and Fe2 have 4 O at 1.86 to 1.88 Å [FeO₄ tetrahedron, angles 107 to 114°]. O1 has 2 Fe at 1.87 Å (130° apart) and 4 K (2 at 2.68 to 2.76 and 2 at 3.23 to 3.36 Å). O2 and O3 have 2 Fe at 1.87 to 1.88 Å (130 to 138° apart) and 3 K at 2.63 to 3.02 Å. O4 has 2 Fe at 1.86 and 1.87 Å (137° apart) and 4 K at 2.76 to 3.31 Å. The shortest K–K distance is 3.33 Å and Fe–Fe 3.38 Å.", "DFT ends in this structure both from the starting structure and from a learned potential's guess.", "Formation energy: −1.690 eV per atom, from bcc K (space group Im-3m), ferromagnetic bcc Fe (space group Im-3m) and O₂ molecules.", "Magnetism: antiferromagnetic, with no net moment. Spins are opposed in all of the Fe2–Fe2 pairs at 3.38 Å and in all of the Fe1–Fe2 pairs at 3.40 Å. The spins form alternating (120) layers, 2.0 Å apart. The moments within atomic spheres, whose radii are about 0.4 of each atom's shortest bond and so grow with it, are Fe1 ±3.15, Fe2 ±3.16 μB. A doubled cell would be over our limit of 80 atoms, so spins that are one cell apart were parallel in every start.", "This is the lowest state found from nine collinear starts. On the structure relaxed from parallel spins, rougher runs with fewer k-points give the states these energies in meV per Fe, by the share of pairs that are opposed: this order (all of Fe2–Fe2 at 3.42 Å, all of Fe1–Fe2 at 3.43 Å, all at 3.49 Å and all of Fe1–Fe1 at 3.53 Å), −601; all of Fe2–Fe2 at 3.42 Å, none of Fe1–Fe2 at 3.43 Å, all at 3.49 Å and all of Fe1–Fe1 at 3.53 Å, −474; all of Fe2–Fe2 at 3.42 Å, all of Fe1–Fe2 at 3.43 Å, none at 3.49 Å and all of Fe1–Fe1 at 3.53 Å, −474; parallel, 0. With each relaxed and with the full k-points, this state lies 664 meV per Fe below parallel spins. The list leaves out further states, from −464 up. In the list, the state at 0 is a metal.", "Band gap (rVV10): 1.57 eV, direct, at the zone-boundary point k = (0.5, 0, 0). Here k is in the reciprocal axes of the conventional cell."]}, "run_times": {"this_calculation": ["The learned potential PET-OMat, first guess at the structure, which DFT may not use (64 atoms): 15 s on 4 vCPUs (AMD EPYC).", "VASP, rVV10 single point, 13 runs (64 atoms): from 12 min (16 k-points, light settings) to 64 min (48 k-points, spin-polarised) on 32 vCPUs, summing to 5.4 h.", "The learned potential PET-OMat, finite-difference Hessian to precondition DFT's relaxation, 4 runs (64 atoms): 17 to 24 s each on 4 vCPUs, summing to 77 s.", "VASP, rVV10 relaxation, 4 runs (64 atoms, spin-polarised): from 48 min (6 k-points, 4 steps) to 9.5 h (30 k-points, 13 steps) on 32 vCPUs (AMD EPYC), summing to 22 h.", "VASP, rVV10 single point with band energies (64 atoms, 30 k-points, bands at 97 k-points, spin-polarised): 9.9 h on 32 vCPUs (Intel Xeon).", "Together these used 1206 vCPU-hours."]}}